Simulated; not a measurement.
{"formula": "GaBi", "space_group": "Cmcm", "property": "plasma frequency and Fermi velocity", "method": {"name": "r²SCAN+rVV10", "program": "The DFT code and BoltzTraP2 26.3.1", "known_error": "In our tests on 28 metals, its plasma frequencies missed the measured ones by 13% in the median and were mostly too high, most of all in the magnets Fe and FeSn, at 1.7 and 2.6 times the measured."}, "notes": ["BoltzTraP2 interpolated the bands from 12137 irreducible k-points. The sums over the Fermi surface are at 300 K, without spin–orbit coupling. The plasma frequency is Drude's, unscreened. All electrons are taken to have one mean free path λ, which isn't calculated. Correlations that make electrons heavier are left out."], "caution": "The crystal's structure or ground state is in some doubt; see the notes after the results.", "values": {"plasma_frequency_eV": 9.43, "rms_fermi_velocity_1e5_m_per_s": 13.9, "resistivity_times_mean_free_path_1e-16_ohm_m2": 8.04, "lowest_plasma_frequency_eV": 8.6, "highest_plasma_frequency_eV": 10.04, "resistivity_times_mean_free_path_along_best_axis_1e-16_ohm_m2": 7.41, "resistivity_times_mean_free_path_along_worst_axis_1e-16_ohm_m2": 9.47}, "structure": {"cell": {"a": 3.183, "b": 16.767, "c": 3.86}, "sites": [["Ga", "4c", 0, 0.2164, 0.25], ["Bi", "4c", 0, 0.9226, 0.25]], "relaxed_in": "r²SCAN+rVV10", "starting_structure": "a calculated one from the Alexandria database"}, "ground_state": {"method": "r²SCAN+rVV10", "program": "dft", "energy_above_hull_meV_per_atom": 135, "magnetic_order": "none"}, "notes_on_the_results": {"notes": ["The plasma frequency is 10.04 eV along a, 9.60 along c and 8.60 along b, with a root mean square of 9.43. On their own k-mesh, these sums have 0.45 states per eV and atom at the Fermi level.", "The resistivity times λ is 7.41 × 10⁻¹⁶ Ω m² along c, 7.53 along a and 9.47 along b, with a harmonic mean of 8.04.", "The remaining notes are on the crystal's structure and ground state.", "The crystal's relaxation began in space group P2_1/m with 4 atoms in the primitive cell, and ended within 0.03 Å of the higher symmetry of space group Cmcm.", "Started from a learned potential's guess instead, DFT relaxes the crystal into another form, with space group Cmcm and 26.03 Å³ per atom, which is 9 meV per atom lower.", "Another structure of this formula, one from the Materials Project in space group F-43m, lies 131 meV per atom below the crystal."]}, "run_times": {"this_property": ["r²SCAN+rVV10 single point with band energies (4 atoms, 432 k-points, bands at 226 k-points): 16 s on 4 vCPUs (Intel Xeon).", "r²SCAN+rVV10 single point with band energies, 12 runs (4 atoms, 432 k-points): from 6 s (bands at 320 k-points) to 29 s (bands at 1,519 k-points) on 16 vCPUs, summing to 2.7 min.", "BoltzTraP2, band interpolation and Boltzmann transport, 3 runs (4 atoms, 7 bands): from 13 s (226 irreducible k-points) to 19 s (1,519 irreducible k-points) on 4 vCPUs (AMD EPYC), summing to 45 s.", "BoltzTraP2, band interpolation and Boltzmann transport, 2 runs (4 atoms, 7 bands): 47 s (4,246 irreducible k-points) and 8.3 min (12,137 irreducible k-points) on 32 vCPUs.", "Together these used 5.6 vCPU-hours."]}}